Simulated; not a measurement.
{"formula": "Mo2B", "space_group": "I4/mcm", "property": "surface energy and work function", "of": {"face": "(0 0 1)", "termination": "half a plane of B, with 2 Mo at 1.19 Å beneath it as cut"}, "method": {"name": "r²SCAN on a slab", "program": "dft", "known_error": "In our r²SCAN tests, work functions were 0.2 eV too low on average and up to 0.7 (37 faces of 16 crystals), and five elements' mean surface energies within 21% of measurement; compounds' are untested."}, "notes": ["The surface stress is rough: in our test on one face of a metal, it went from 0.8 to 1.9 N/m with the mesh and the thickness.", "The cut leaves half of one plane on each side, and a face that ends in a whole plane can have very different values.", "The cut breaks 39.1 Mo–Mo (2.69 to 3.03 Å), 26.1 Mo–B (2.38 Å) and 6.5 B–B (2.37 Å) bonds per nm², for the two new faces together.", "The slab is bare and stoichiometric. A learned potential (PET-OMat) chose its cut and starting positions, from which r²SCAN relaxed it, with its middle held. A reconstruction may have been missed, and no other thickness was tried."], "caution": "The crystal's structure or ground state is in some doubt; see the notes after the results.", "values": {"surface_energy_J_per_m2": 3.0, "work_function_eV": 4.97, "tensile_surface_stress_averaged_over_directions_N_per_m": 2.2, "outer_atoms_move_out_from_slab_middle_A": {"B": -0.5}}, "structure": {"cell": {"a": 5.539, "c": 4.748}, "sites": [["Mo", "8h", 0.1695, 0.6695, 0], ["B", "4a", 0, 0, 0.25]], "relaxed_in": "r²SCAN", "starting_structure": "a measured one from the Crystallography Open Database", "slab": {"atoms": 60, "thickness_A": 11.9, "surface_cell": {"a": 5.54, "b": 11.08, "gamma": 90.0}}}, "ground_state": {"method": "r²SCAN", "program": "dft", "energy_above_hull_meV_per_atom": 24, "magnetic_order": "none"}, "notes_on_the_results": {"notes": ["Another cut of this face gives 3.04 J/m², as the mean of its two sides.", "The remaining notes are on the crystal's structure and ground state.", "Learned potentials relaxed some other structures of this formula and put them higher, and DFT didn't calculate them, so one may still be lower."]}, "run_times": {"this_property": ["The learned potential PET-OMat, screening and relaxations of candidate slabs, 3 runs (at most 112 atoms): from 28 s (1 face) to 2.3 min (13 faces) on 16 vCPUs (Intel Xeon), summing to 3.5 min.", "r²SCAN relaxation in a fixed cell, 4 runs (cell with vacuum): from 81 s (24 atoms, 64 k-points, 5 steps) to 12 min (60 atoms, 28 k-points, 7 steps) on 16 vCPUs, summing to 17 min.", "r²SCAN single point, 5 runs: from 24 s (12 atoms, 1,400 k-points) to 92 s (60 atoms, 50 k-points, cell with vacuum) on 16 vCPUs, summing to 3.7 min.", "r²SCAN single point, 3 runs (6 atoms): from 28 s (2,592 k-points) to 35 s (2,800 k-points) on 4 vCPUs (AMD EPYC), summing to 93 s.", "Together these used 6.4 vCPU-hours.", "These runs were for 4 cuts of its faces together."]}}